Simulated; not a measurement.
{"formula": "TiVSn", "space_group": "I4/mmm", "property": "magnetocrystalline anisotropy and orbital moments", "method": {"name": "r²SCAN with spin–orbit coupling, in the projected form, by second variation, summed by tetrahedra, without the spins' canting", "program": "dft", "known_error": "On 20 ferromagnetic metals in our tests, given their measured structures and orders, it had the measured easy direction for 16 and the anisotropy constant within a factor of two for 10, but another order can reverse its sign. r²SCAN has no unique form for spins that can tilt. On 60 random magnets with small cells, in the DFT code but with smearing, older PAW data and coarser k-meshes, the spin–orbit part in its multicollinear form, which we trust less, differed from the projected form's by a median of 21%, and had the other sign for 6."}, "notes": ["In the calculated order, spins are opposed in all of the V–V pairs at 2.73 Å and in none at 3.86 Å. The real crystal's pattern can be another.", "The anisotropy is for 0 K, and includes the dipolar energy. We haven't tested the orbital moments against measurements.", "The remaining notes are on the crystal's structure and ground state.", "r²SCAN's large moments on V made several metals' volumes over 5% too large in our tests."], "caution": "The crystal's structure or ground state is in some doubt; see the notes after the results.", "values": {"anisotropy_constant_MJ_per_m3": 0.15, "anisotropy_energy_meV_per_magnetic_atom": 0.05, "easy_axis": "c", "direction_is_clear_of_the_k_point_error": true, "orbital_moments_μB": {"spins along c": {"V": -0.023}, "spins along a": {"V": -0.021}}}, "structure": {"cell": {"a": 3.86, "c": 14.596}, "sites": [["Ti", "4e", 0, 0, 0.1694], ["V", "4c", 0, 0.5, 0], ["Sn", "4e", 0, 0, 0.361]], "relaxed_in": "r²SCAN", "starting_structure": "a calculated one from the Alexandria database"}, "ground_state": {"method": "r²SCAN", "program": "dft", "energy_above_hull_meV_per_atom": 110, "magnetic_order": "antiferromagnetic"}, "notes_on_the_results": {"notes": ["Spin–orbit coupling is added to the collinear state by second variation. In r²SCAN the spin moments within atomic spheres are V ±1.56 μB.", "The easy axis is c. Spins at right angles to it, along a, cost 0.050 meV per magnetic atom more, so K = 0.149 MJ/m³, to within about 0.008 from the k-points and how they are summed.", "In meV per magnetic atom, the energy along a less that along c is made of +0.0302 from spin–orbit coupling in second variation with smearing, +0.0052 from removing the smearing and +0.0150 from the dipolar fields between the atoms (without a sample's shape). Half the change in each element's spin–orbit energy is Ti −0.0031, V +0.0264, Sn +0.0064. That splits what two elements cause together equally between them, and would add up to the first part if second order were exact.", "Orbital moments are means over a site's atoms, projected on orthogonalised (Löwdin) atomic orbitals, in second variation, and positive where parallel to the atom's spin.", "The dipolar part is summed over the spin density of the run without spin–orbit coupling. It leaves out each atom's field on itself, taking an atom to be all the points that lie nearest to it. With touching spheres as the atoms, it would be +0.0163 meV per magnetic atom, in place of +0.0150.", "In its projected form, r²SCAN sees the spin density only along the direction that is being tested, so a tilt of the spins away from that direction has no exchange field. Symmetry lets the spins cant when they lie along some of these directions. The projected form leaves out the energy of that canting, which can exceed the whole anisotropy, and reverse its sign.", "The finest k-mesh has 1,600 points. The directions' energies are summed on it by tetrahedra, which have no smearing but converge more slowly with the k-mesh. The density, the spin and orbital moments and the elements' shares have a Gaussian smearing of 0.1 eV. The PAW data and the cutoff, of 429 eV, are the defaults of the DFT code.", "The remaining notes are on the crystal's structure and ground state.", "Only some starts reach its moments, and DFT often gives such a metal moments that the real one lacks, so this one's may not be real."]}, "run_times": {"this_property": ["r²SCAN single point (12 atoms, 200 k-points, spin-polarised): 34 s on 4 vCPUs (Intel Xeon).", "NumPy and SciPy, dipolar sum over the spin density: 9 s on 4 vCPUs (Intel Xeon).", "r²SCAN single point with force-theorem magnetic anisotropy, continued from the converged state (12 atoms, 200 k-points, 1,600-point k-mesh for the non-self-consistent bands, spin-polarised): 5.3 min on 4 vCPUs (Intel Xeon).", "Together these used 24 vCPU-minutes."]}}